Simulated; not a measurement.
{"formula": "Ru2GaGe", "space_group": "P4/mmm", "property": "electric field gradients and quadrupole couplings", "method": {"name": "r²SCAN", "program": "dft", "known_error": "In our tests on 74 crystals, 83 quadrupole couplings of various elements lay typically 10% from the measured ones, and within 25% four times in five, though small ones can be far off."}, "notes": ["The gradients are for atoms at rest. Vzz is the tensor's principal value of largest size. A coupling is the size of eQVzz/h, for the isotope's tabulated quadrupole moment Q (Stone, IAEA, INDC(NDS)-0833, 2021)."], "caution": "Some of these results are doubtful; see the notes after them.", "structure": {"cell": {"a": 4.242, "c": 2.999}, "sites": [["Ru", "2e", 0, 0.5, 0.5], ["Ga", "1a", 0, 0, 0], ["Ge", "1c", 0.5, 0.5, 0]], "relaxed_in": "r²SCAN", "starting_structure": "a calculated one from the Open Quantum Materials Database"}, "values": {"sites": {"Ru": {"Vzz_1e21_V_per_m2": -1.96, "asymmetry": 0.65, "isotope": "101Ru", "quadrupole_coupling_size_MHz": 21.8, "highest_NQR_line_MHz": 6.12}, "Ga": {"Vzz_1e21_V_per_m2": -1.74, "asymmetry": 0.0, "Vzz_axis": "along c", "isotope": "69Ga", "quadrupole_coupling_size_MHz": 7.22, "highest_NQR_line_MHz": 3.61}, "Ge": {"Vzz_1e21_V_per_m2": 1.91, "asymmetry": 0.0, "isotope": "73Ge", "quadrupole_coupling_size_MHz": 9.06, "highest_NQR_line_MHz": 1.51}}}, "ground_state": {"method": "r²SCAN", "program": "dft", "energy_above_hull_meV_per_atom": 8, "magnetic_order": "none"}, "notes_on_the_results": {"notes": ["By Löwdin's projections, Ga's p orbital along the axis of Vzz holds 0.74 electrons, and the two across it 0.70 each on average. These counts move charge from anions to cations, so they compare only between sites with like neighbours, and to about 0.03 electron. In our tests an imbalance of under 0.2 electron followed the gradient poorly.", "At Ru and Ge, a coarser mesh of k-points may change the gradient by up to a quarter, or by 0.04 × 10²¹ V/m² where it is small.", "The remaining notes are on the crystal's structure and ground state.", "Another structure of this formula, one from the Materials Project in space group Fm-3m, lies 7 meV per atom below the crystal."]}, "run_times": {"this_property": ["r²SCAN single point with electric field gradients (4 atoms, 17,576 k-points): 14 s on 16 vCPUs (AMD EPYC).", "r²SCAN single point with electric field gradients (4 atoms, 7,056 k-points): 31 s on 4 vCPUs (Intel Xeon).", "r²SCAN single point (4 atoms, 3,630 k-points): 16 s on 4 vCPUs (AMD EPYC).", "Together these used 6.9 vCPU-minutes."]}}